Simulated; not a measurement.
{"formula": "LiEuGdS3", "space_group": "C2/m", "property": "magnetic ground state among collinear orders", "method": {"name": "r²SCAN", "program": "dft", "known_error": "On compounds whose moments are Eu's in our tests, it told rightly whether a magnet has a net moment or is an antiferromagnet in 40 of 65, gave a net moment to 25 of the 51 antiferromagnets, and gave moments to all 6 that have no magnetic order. Its competing phases and elements may have used any of our builds. Put on one zero, their energies agreed within 0.13 meV per atom in nine of ten, but about one magnetic run in fifty ended in another state."}, "notes": ["The moments are spins alone, and a site's is that within a sphere whose radius is about 0.4 of its atom's shortest bond.", "A label such as S1 counts that element's sites, in the structure's order.", "r²SCAN can make the volume of a compound of divalent Eu 5% too small.", "r²SCAN can choose the wrong magnetic order in a metal."], "caution": "Some of these results are doubtful; see the notes after them.", "values": {"magnetic_order": "antiferromagnetic", "kind_of_order_is_decided_in_this_method": false, "net_moment_μB_per_formula_unit": 0.0, "site_moments_μB": {"Eu": [6.78, -6.78], "Gd": [6.97, -6.97], "S1": [0.05, -0.05], "S4": [0.04, -0.04]}, "list_of_orders": [{"order": "the ground state's order (spins opposed in all of the Gd–Gd pairs at 4.05 Å, none of the Eu–Gd pairs at 4.06 Å, none at 4.22 Å, none of the Eu–Eu pairs at 4.40 Å, none of the Gd–Gd pairs at 5.47 Å, none of the Eu–Gd pairs at 5.66 Å and none at 5.78 Å)", "energy_meV_per_magnetic_atom": -0.8}, {"order": "spins opposed in all of the Gd–Gd pairs at 4.05 Å, none of the Eu–Gd pairs at 4.06 Å, all at 4.22 Å, none of the Eu–Eu pairs at 4.40 Å, all of the Gd–Gd pairs at 5.47 Å, none of the Eu–Gd pairs at 5.66 Å and all at 5.78 Å", "energy_meV_per_magnetic_atom": -0.7}, {"order": "parallel spins", "energy_meV_per_magnetic_atom": 0}, {"order": "spins opposed in all of the Gd–Gd pairs at 4.05 Å, all of the Eu–Gd pairs at 4.06 Å, all at 4.22 Å, all of the Eu–Eu pairs at 4.40 Å, all of the Gd–Gd pairs at 5.47 Å, all of the Eu–Gd pairs at 5.66 Å and all at 5.78 Å", "energy_meV_per_magnetic_atom": 3.8}, {"order": "Eu opposed to Gd (spins opposed in none of the Gd–Gd pairs at 4.05 Å, all of the Eu–Gd pairs at 4.06 Å, all at 4.22 Å, none of the Eu–Eu pairs at 4.40 Å, none of the Gd–Gd pairs at 5.47 Å, all of the Eu–Gd pairs at 5.66 Å and all at 5.78 Å)", "energy_meV_per_magnetic_atom": 6.2}]}, "structure": {"cell": {"a": 16.961, "b": 3.942, "c": 8.215, "beta": 104.27}, "sites": [["Li", "4i", -0.0014, 0, 0.6982], ["Eu", "4i", 0.3663, 0, 0.9338], ["Gd", "4i", 0.3337, 0, 0.4076], ["S", "2a", 0, 0, 0], ["S", "2d", 0, 0.5, 0.5], ["S", "4i", 0.166, 0, 0.3529], ["S", "4i", 0.176, 0, 0.8265]], "relaxed_in": "r²SCAN", "starting_structure": "a calculated one from the Open Quantum Materials Database"}, "ground_state": {"method": "r²SCAN", "program": "dft", "energy_above_hull_meV_per_atom": 0}, "notes_on_the_results": {"notes": ["By their coarse meshes of k-points, the list's energies can be several meV off.", "The magnetic order is undecided, since the lowest states are too close to rank with confidence. One of them has a net moment of 14.0 μB per formula unit, and the values are for another. Spins are parallel out to 3.94 Å, and opposed in all of the Gd–Gd pairs at 4.05 Å and in none of the Eu–Gd pairs at 4.06 Å. The spins form (100) layers 3.3 to 4.9 Å apart, two up and two down. The pairs that S bridges at over 140° are Gd–S–Gd at 5.47 Å (180°), all parallel; Eu–S–Gd at 5.66 Å (163°) and 5.78 Å (169°), all parallel; and Eu–S–Eu at 5.91 Å (180°), all parallel.", "This is the lowest state found from 26 collinear starts. The list's distances and energies, per Eu or Gd atom, are from rougher runs with fewer k-points, on the structure relaxed from parallel spins. With the full k-points, and relaxed only where that promised a gain, this state lies 0.8 meV per Eu or Gd atom below parallel spins. Relaxing this order promised next to no gain, so its structure is the one to which the parallel start relaxed. The list leaves out further states, from +0.2 up.", "r²SCAN puts europium's filled 4f states too high, which often closes a gap. In that functional the crystal's electrons nearly fill whole bands, so the real one may well be a semiconductor."]}}